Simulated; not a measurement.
{"formula": "ZnTe", "space_group": "F-43m", "property": "point defect", "of": {"defect": "O on Te's site"}, "method": {"name": "r²SCAN+rVV10 supercell at one k-point, searched from several starting structures in PBEsol, corrected for its size, and set against HSE06's band edges", "program": "VASP 6.6.1, with our DFT code for the band edges and the permittivity, and pydefect 0.10.1 for the correction", "known_error": "This sort of defect wasn't checked systematically, but donors' levels deeper than 0.1 eV were 0.4 eV from measured ones on average, and anion vacancies' 0.6 eV; formation energies were 0.5 eV off for Schottky and Frenkel pairs, nearly all in halides, and a like calculation of neutral oxygen vacancies was 0.8 eV off."}, "notes": ["Charges from +2 to −2 were calculated, in a supercell of 54 atoms whose images lie 12.9 Å apart. There, at one mean-value k-point, away from Γ, VASP relaxed 16 defect structures with PBEsol, and then, with r²SCAN+rVV10, the best at each charge that the defect held. A relaxation stops, often at its first step in the second functional, once it is predicted to gain under 4 meV more in the first or 8 meV in the second, and that gain is counted. One that runs out of steps may have up to 50 meV left. The size correction (after Kumagai and Oba) uses a static permittivity of 10.3.", "O₂ is taken as no richer than at 1000 K and 1 bar, and all else is at 0 K.", "An electron that might trap itself beside it wasn't sought. Only the nearest neighbours are listed, so longer bonds may be left out.", "The remaining notes are on the crystal's structure and ground state.", "The gap in r²SCAN+rVV10 is typically 20 to 30% too narrow, by our tests.", "With spin–orbit coupling a gap in r²SCAN+rVV10 is usually too narrow, so it needn't be nearer the real one than the gap without."], "caution": "Some of these results are doubtful; see the notes after them.", "values": {"host_band_gap_eV": 2.32, "stable_charges": [0, -1, -2], "transition_levels": [{"charges": "0/-1", "above_valence_band_eV": 1.62, "below_conduction_band_eV": 0.7}, {"charges": "-1/-2", "above_valence_band_eV": 2.03, "below_conduction_band_eV": 0.29}], "formation_energy_with_fermi_level_at_valence_band_top_eV": {"0": 1.93, "-1": 3.54, "-2": 5.57}, "formation_energy_with_fermi_level_in_mid_gap_eV": 1.93, "growth_for_these_energies": {"favours_the_defect": "most", "chemical_potentials_from_elements_at_0_K_eV": {"O": -2.26, "Te": 0.0}, "in_equilibrium_with": ["solid ZnO from the Materials Project"]}, "unpaired_electrons": {"0": 0, "-1": 1, "-2": 0}, "capture_of_a_carrier": {"charge_before": -1, "captures": "hole", "zero_phonon_line_eV": 1.62, "relaxation_energy_eV": 0.11, "mean_phonon_energy_meV": null, "huang_rhys_factor": null, "classical_barrier_to_nonradiative_capture_eV": null, "emission_peak_if_radiative_eV": 1.5, "emission_width_at_300_K_eV": 0.18}}, "structure": {"cell": {"a": 6.082}, "sites": [["Zn", "4a", 0, 0, 0], ["Te", "4c", 0.25, 0.25, 0.25]], "relaxed_in": "r²SCAN+rVV10", "starting_structure": "a calculated one from the Materials Project"}, "ground_state": {"method": "r²SCAN+rVV10", "program": "our DFT code", "energy_above_hull_meV_per_atom": 0, "magnetic_order": "none"}, "notes_on_the_results": {"notes": ["Aligned by the mean electrostatic potential, HSE06's valence-band top lies 0.26 eV below r²SCAN+rVV10's, and its conduction-band bottom 0.22 eV above r²SCAN+rVV10's, whose gap is 1.84 eV with the supercell's settings. These values leave out spin–orbit coupling, which narrows the ground state's gap by 0.28 eV. Unless it is said below, a deep level stays put while those edges move, so its depth changes by that edge's shift.", "At a charge of 0, it has 3 Zn at 1.96 Å, where Te had 4 Zn at 2.63 Å (of which 1 Zn is now 3.77 Å away), and lies 0.5 Å off the site. At a charge of −1, with one unpaired electron and 49% of the atoms' spin on four Zn and one O, it has 4 Zn at 2.07 Å, where Te had 4 Zn at 2.63 Å. At a charge of −2, it has 4 Zn at 2.02 to 2.05 Å, where Te had 4 Zn at 2.63 Å.", "At a charge of −1 the defect can capture a hole from the valence-band top, which frees 1.62 eV. The atoms then move, by 11.3 amu^½ Å in mass-weighted distance, and give 0.11 eV to phonons, so the emission peaks at 1.50 eV. Of that relaxation, 0.05 eV is the correction for the cell's size, mostly for the ions' polarisation beyond it. The motion and its forces are only those within the cell. They relax too little within the cell for the phonons' energy to be told from noise, but by a classical estimate the band is 0.18 eV wide at half its height at 300 K. As it came, that energy is 23 meV, for a Huang–Rhys factor of 5.1, which is only for information. The two states' parabolas cross 4.9 eV up, which is the classical barrier to capture without light. Any error in HSE06's gap passes into these energies. With so little relaxation the barrier can't be told from noise either. In our tests in GaN, this method's emission peaks were 0.15 to 0.9 eV too low.", "That near the conduction-band bottom, and at so high a charge, (−1/−2) may not lie in the gap at all, given the error of the correction for the cell's size.", "With the Fermi level at the valence-band top, the formation energy is 3.49 eV at a charge of +2. By these runs that charge is never stable, and in a larger cell the defect may not keep it.", "The remaining notes are on the crystal's structure and ground state.", "The crystal's relaxation began in space group P3_1 with 6 atoms in the primitive cell, and ended within 0.03 Å of the higher symmetry of space group F-43m."]}, "run_times": {"this_property": ["Our DFT code, r²SCAN single point, 2 runs (2 atoms): 4 s (6×6×6 k-mesh) and 6 s (9×9×9 k-mesh) on 4 vCPUs.", "Our DFT code, r²SCAN single point with band energies, 3 runs (2 atoms): from 5 s (7×7×7 k-mesh, bands at 4 k-points) to 7 s (6×6×6 k-mesh, bands at 45 k-points) on 4 vCPUs (AMD EPYC), summing to 18 s.", "Our DFT code, HSE06 single point with band energies (2 atoms, 6×6×6 k-mesh, bands at 3 k-points): 13 s on 16 vCPUs (AMD EPYC).", "Our DFT code, r²SCAN DFPT Γ-point phonons, permittivity and Born charges with their ground state (2 atoms, 7×7×7 k-mesh, further k-points of its own for the field's response): 16 s on 4 vCPUs (AMD EPYC).", "pydefect, finite-size charge corrections, 18 runs: 2 to 3 s each on 4 vCPUs, summing to 43 s.", "Its runs, timed or not, include those on the perfect crystal, and any on an element, but not those behind its hull of competing phases."]}}